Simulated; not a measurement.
{"formula": "NaTbGeO4", "space_group": "Pnma", "property": "lattice thermal conductivity", "of": {"temperature_K": 300}, "method": {"name": "the phonons' Boltzmann equation with three-phonon, four-phonon and isotope scattering, and wave-like tunnelling between branches, on forces from r²SCAN", "program": "Our DFT code, phono3py 4.13 and FourPhonon 1.3, with our own scripts for the force constants", "known_error": "In our test of r²SCAN near 300 K on 44 crystals that are bonded in three dimensions, it lay typically 13% above single crystals' measured values and 50% above polycrystals', and one in ten was off by a factor of 2."}, "notes": ["The crystal is taken as perfectly ordered, and any mixing of its elements on one kind of site, as in a solid solution, would usually lower the conductivity, and greatly if their masses differ widely.", "The conductivity is a mean over directions, for the perfect lattice as it is at 0 K, whether or not that survives to this temperature.", "The force constants were fitted to the forces in 50 randomly displaced supercells, with Born charges found by perturbation theory in our DFT code with r²SCAN.", "The strongest bonds set the cubic forces' share, which says little of a loosely held atom.", "The carriers' medians are weighted by the heat that each mode carries, and that of the free path needn't be the product of the other two. These medians follow whichever modes still carry the heat, so more scattering can raise them.", "Branches are counted from the lowest at each wavevector.", "The phonons' mesh has 189 wavevectors, and a listed mode's share of the heat is that of all its equivalent wavevectors together. The modes nearest Γ also stand for the longer waves that the mesh misses, so their shares, and those of the lowest frequencies, depend on the mesh.", "Tunnelling between branches is in the conductivity, and is left out of the shares of the heat and of the medians.", "The 4f levels of Tb, which scatter phonons and hold heat in a real crystal, are left out.", "Wavevectors q are in the reciprocal axes of the conventional cell.", "Our tests of these vibrations against measurement had no crystal with a partly filled 4f shell in the core.", "The remaining notes are on the crystal's structure and ground state.", "Tb is calculated as trivalent, with its 4f electrons held in the core, so their moment and levels are left out. Its PAW file is pslibrary's, regenerated with an added f projector that was set by agreement with VASP.", "Tb's filled 4f level can really lie above the anions' bands, and narrow the gap greatly.", "The gap in r²SCAN is usually too narrow, unless a real 4f level lies inside it."], "values": {"conductivity_W_per_m_K": 4.2, "conductivity_by_axis_W_per_m_K": {"a": 3.4, "b": 5.3, "c": 3.9}, "isotopically_pure_conductivity_W_per_m_K": 4.2, "conductivity_in_100_nm_grains_W_per_m_K": 2.9, "conductivity_by_axis_within_one_100_nm_grain_W_per_m_K": {"a": 2.4, "b": 3.7, "c": 2.6}, "frequency_below_which_heat_is_carried_in_100_nm_grains_cm-1": {"50%": 67, "90%": 176}, "percent_of_heat_by_the_lowest_three_branches_in_100_nm_grains": 55, "lattice_thermal_diffusivity_mm2_per_s": 1.8, "isochoric_heat_capacity_MJ_per_m3_K": 2.31, "heat_carriers": {"median_free_path_nm": 32, "median_speed_km_per_s": 2.6, "median_lifetime_ps": 12, "percent_of_heat_capacity_that_carries_half_the_heat": 0.85}, "frequency_below_which_heat_is_carried_cm-1": {"50%": 52, "90%": 130}, "percent_of_heat_by_frequency_cm-1": {"0 to 25": 8, "25 to 50": 39, "50 to 75": 26, "75 to 100": 11, "100 to 125": 6, "125 to 150": 3, "150 to 175": 1, "175 to 200": 1, "200 to 225": 1, "225 to 250": 0, "over 250": 5}, "percent_of_heat_by_branch": {"1": 28, "2": 26, "3": 12, "4": 7, "5": 6, "6": 1, "7 to 84": 19}, "modes_that_carry_the_most_heat": [{"branch": 1, "at": "q = (0, 1/7, 1/9)", "equivalent_wavevectors": 4, "frequency_cm-1": 30, "speed_km_per_s": 2.8, "lifetime_ps": 82, "percent_of_heat": 5.5}, {"branch": 3, "at": "q = (0, 1/7, 0)", "equivalent_wavevectors": 2, "frequency_cm-1": 39, "speed_km_per_s": 5.1, "lifetime_ps": 30, "percent_of_heat": 3.6}, {"branch": 1, "at": "q = (1/3, 1/7, 0)", "equivalent_wavevectors": 4, "frequency_cm-1": 35, "speed_km_per_s": 2.8, "lifetime_ps": 45, "percent_of_heat": 3.5}, {"branch": 2, "at": "q = (1/3, 0, 1/9)", "equivalent_wavevectors": 4, "frequency_cm-1": 34, "speed_km_per_s": 2.8, "lifetime_ps": 44, "percent_of_heat": 3.4}, {"branch": 1, "at": "q = (1/3, 1/7, 1/9)", "equivalent_wavevectors": 8, "frequency_cm-1": 40, "speed_km_per_s": 2.7, "lifetime_ps": 24, "percent_of_heat": 3.0}, {"branch": 3, "at": "q = (0, 0, 1/9)", "equivalent_wavevectors": 2, "frequency_cm-1": 37, "speed_km_per_s": 5.1, "lifetime_ps": 26, "percent_of_heat": 2.9}, {"branch": 2, "at": "q = (1/3, 1/7, 1/9)", "equivalent_wavevectors": 8, "frequency_cm-1": 41, "speed_km_per_s": 2.7, "lifetime_ps": 22, "percent_of_heat": 2.8}, {"branch": 2, "at": "q = (0, 1/7, 0)", "equivalent_wavevectors": 2, "frequency_cm-1": 22, "speed_km_per_s": 3.0, "lifetime_ps": 68, "percent_of_heat": 2.8}], "heat_capacity_weighted_anharmonic_linewidth_percent_of_frequency": 2.2, "cubic_forces_at_classical_thermal_displacements_percent_of_harmonic": 16, "four_phonon_percent_of_heat_carrying_phonons_scattering": 5, "tunnelling_percent_of_conductivity": 7}, "structure": {"cell": {"a": 11.459, "b": 6.47, "c": 5.274}, "sites": [["Na", "4a", 0, 0, 0], ["Tb", "4c", 0.2223, 0.25, 0.4973], ["Ge", "4c", 0.4038, 0.25, 0.0574], ["O", "4c", 0.0453, 0.25, 0.3212], ["O", "4c", 0.3908, 0.25, 0.7309], ["O", "8d", 0.1723, 0.543, 0.7093]], "relaxed_in": "r²SCAN", "starting_structure": "a calculated one from the Materials Project"}, "ground_state": {"method": "r²SCAN", "program": "our DFT code", "energy_above_hull_meV_per_atom": 0, "magnetic_order_without_4f_moments": "none"}, "notes_on_the_results": {"notes": ["The conductivity would be 5% higher without four-phonon scattering, and unchanged in the relaxation-time approximation.", "Our own correction for the longest sound waves, which phono3py's mesh samples poorly, gives 14% of the conductivity.", "The grains' walls are taken to scatter every phonon. The conductivity in grains includes 0.29 W/(m K) of tunnelling, which was calculated again with the walls' scattering added to the modes' widths. The values by axis within one grain include tunnelling.", "Tunnelling isn't calculated again for the mean values without four-phonon scattering and with one isotope of each element, but is held at 0.29 W/(m K).", "By the fitted force constants, the lowest optical mode at Γ is 61 cm⁻¹, moving the atoms mostly along b, with 75% of its kinetic energy on Tb, 15% on Ge and 10% on O; and the lowest mode of the waves that double the cell, at q = (1/2, 0, 0), is 40 cm⁻¹, moving the atoms mostly along b, with 57% of its kinetic energy on Tb, 21% on Ge and 17% on O. A mode can be low because its atoms are heavy, so these shares needn't show which atom is held most loosely.", "A separate calculation of its harmonic spectrum, by frozen waves, found no imaginary mode at its own wavevectors."]}, "run_times": {"this_property": ["Drawing of randomly displaced supercells: 2 s on 4 vCPUs (AMD EPYC).", "Our DFT code, r²SCAN single point, 50 runs: from 9 s (140 atoms, 1 k-point) to 38 s (140 atoms, 6 k-points) on 16 vCPUs (AMD EPYC), summing to 14 min.", "Our DFT code, r²SCAN single point, 4 runs (84 atoms, 2 k-points): 20 to 24 s each on 4 vCPUs (AMD EPYC), summing to 87 s.", "Our DFT code, r²SCAN DFPT permittivity and Born charges with their ground state (28 atoms, 24 k-points, 96-point k-mesh for the field's response in a reduced basis): 3.2 min on 16 vCPUs (AMD EPYC).", "phono3py and FourPhonon, phonon Boltzmann transport with three-phonon scattering and randomly sampled four-phonon processes, after a fit of force constants to given forces (28 atoms, 189 three-phonon q-points): 7.6 min on 16 vCPUs (AMD EPYC).", "Together these used 6.7 vCPU-hours."]}}